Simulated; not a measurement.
{"formula": "YFeNi4", "space_group": "Cmmm", "property": "surface energy and work function", "of": {"face": "(0 0 1)", "terminations": ["FeNi2, with YNi2 at 1.98 Å beneath it as cut", "YNi2, with FeNi2 at 1.98 Å beneath it as cut"]}, "method": {"name": "r²SCAN on a slab", "program": "dft", "known_error": "In our r²SCAN tests on four faces of Fe and Ni, work functions were 0.25 to 1.0 eV too low, and Fe's mean surface energy matched measurement; other magnets' are untested."}, "notes": ["The slab was started in the crystal's magnetic order, and no other was tried at the face.", "The surface stress is rough: in our test on one face of a metal, it went from 0.8 to 1.9 N/m with the mesh and the thickness.", "The moments are sizes, for each element's outermost atoms, however deep those lie. Each is within a sphere whose radius is about 0.4 of its atom's shortest bond, so a change in that bond at the face changes the value by that alone.", "The cut breaks 19.4 Ni–Ni (2.44 Å), 19.4 Y–Ni (3.12 Å), 9.7 Fe–Ni (2.40 Å) and 9.7 Y–Fe (3.18 Å) bonds per nm², for the two new faces together.", "The slab's two sides differ, so its energy and stress are their means, and any pair of numbers is in the order of the terminations.", "The slab is bare and stoichiometric. A learned potential (PET-OMat) chose its cut and starting positions, from which r²SCAN relaxed it, with its middle held. A reconstruction may have been missed, and no other thickness was tried.", "The remaining notes are on the crystal's structure and ground state.", "r²SCAN can give a metal moments that are too large, or that the real one lacks, and can choose the wrong order."], "caution": "The crystal's structure or ground state is in some doubt; see the notes after the results.", "structure": {"cell": {"a": 4.983, "b": 8.292, "c": 3.956}, "sites": [["Y", "2a", 0, 0, 0], ["Fe", "2c", 0.5, 0, 0.5], ["Ni", "4f", 0.25, 0.25, 0.5], ["Ni", "4i", 0, 0.3352, 0]], "relaxed_in": "r²SCAN", "starting_structure": "a guess, made by putting other elements into another crystal's structure, and relaxing or resizing it with learned potentials", "slab": {"atoms": 18, "thickness_A": 11.9, "surface_cell": {"a": 4.84, "b": 4.84, "gamma": 118.0}}}, "values": {"mean_surface_energy_J_per_m2": 2.23, "work_function_eV": [4.55, 4.13], "mean_tensile_surface_stress_averaged_over_directions_N_per_m": 1.3, "outer_atoms_move_out_from_slab_middle_A": [{"Fe": 0.04, "Ni": -0.08}, {"Y": -0.11, "Ni": -0.05}], "moment_within_spheres_of_topmost_atoms_μB": [{"Fe": 3.17, "Ni": 0.64}, {"Fe": 2.92, "Ni": 0.44}], "their_moment_within_spheres_in_the_crystal_μB": [{"Fe": 2.97, "Ni": 0.56}, {"Fe": 2.97, "Ni": 0.49}]}, "ground_state": {"method": "r²SCAN", "program": "dft", "energy_above_hull_meV_per_atom": 0, "magnetic_order": "ferromagnetic"}, "notes_on_the_results": {"notes": ["The remaining notes are on the crystal's structure and ground state.", "Learned potentials relaxed some other structures of this formula and put them higher, and DFT didn't calculate them, so one may still be lower."]}, "run_times": {"this_property": ["The learned potential PET-OMat, first guess at the structure, which DFT may not use (6 atoms): 7 s on 4 vCPUs (AMD EPYC).", "The learned potential PET-OMat, screening and relaxations of candidate slabs, 3 runs (at most 96 atoms): from 35 s (1 face) to 2.4 min (12 faces) on 16 vCPUs (AMD EPYC), summing to 4.0 min.", "r²SCAN relaxation in a fixed cell, 3 runs (18 atoms, spin-polarised, cell with vacuum): from 57 s (80 k-points, 4 steps) to 2.5 min (80 k-points, 5 steps) on 16 vCPUs, summing to 4.6 min.", "r²SCAN single point, 6 runs (spin-polarised): from 15 s (6 atoms, 2,448 k-points) to 84 s (18 atoms, 168 k-points, cell with vacuum) on 16 vCPUs (AMD EPYC), summing to 4.0 min.", "Together these used 3.4 vCPU-hours.", "These runs were for 3 cuts of its faces together."]}}